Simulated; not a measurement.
{"series": "Capture at the levels of C_Si–O_N in β-Si₃N₄", "what_changes": "the charge", "about": "These values are gathered from the members' own records, and the series may have further members that aren't given here. A pair of members is compared in the methods that have both. The methods disagree on it if two put it in opposite orders, each by more than any stated margin, and it's otherwise too close to tell if one is within that margin. Signs are counted likewise. A percentage is null where the mean size is within the margin. Agreement between methods doesn't show that they're right.", "quantities": [{"quantity": "the level above the valence band, in eV", "methods_and_checks": ["DFT, in supercells of 120 to 224 sites, with the screened hybrid HSE06, r²SCAN with 1/ε∞ of exact exchange (DD-r²SCAN), the middle-range hybrid HISS and plain r²SCAN. Each has its own band edges and its own curves, along the line between the two charges' minima. A small v is a vacancy. HSE06's levels passed their lab check, missing 55 measured ones, mostly in Si, Ge and GaN, by 0.13 eV on average (10% of the gap), while HISS's and r²SCAN's failed it. HSE06's differences within a host missed by 0.14 eV, nearly their own mean size, its only three in oxides were about 0.4 eV too shallow, and no gate oxide or silicon nitride was checked."], "members": [{"member": "(+1/0)", "note": "It lies on site 1 of N's 2 kinds (3 Si at a mean 1.73 Å in the crystal).", "HSE06": 3.25, "DD-r²SCAN": 3.68, "HISS": 3.68, "r²SCAN": 2.59}, {"member": "(-2/-3)", "note": "It lies on site 2 of N's 2 kinds (3 Si at a mean 1.74 Å in the crystal). Its own record has further notes. In C_Si–O_N(-3), C has left its site.", "HSE06": 5.0, "DD-r²SCAN": 5.7, "HISS": 5.65, "r²SCAN": 4.41}], "agreement": {"margin": 0.03, "all methods": {"on_each_member's_sign": {"disagree": 0}, "on_each_pair's_order": {"disagree": 0}}, "DD-r²SCAN against HSE06": {"on_each_member's_sign": {"disagree": 0}, "on_each_pair's_order": {"disagree": 0}, "mean_difference": 0.565, "mean_absolute_difference_as_percent_of_the_mean_size": 13.7, "mean_absolute_difference_in_changes_between_members_as_percent_of_their_mean_size": 15.4}, "HISS against HSE06": {"on_each_member's_sign": {"disagree": 0}, "on_each_pair's_order": {"disagree": 0}, "mean_difference": 0.54, "mean_absolute_difference_as_percent_of_the_mean_size": 13.1, "mean_absolute_difference_in_changes_between_members_as_percent_of_their_mean_size": 12.6}, "r²SCAN against HSE06": {"on_each_member's_sign": {"disagree": 0}, "on_each_pair's_order": {"disagree": 0}, "mean_difference": -0.625, "mean_absolute_difference_as_percent_of_the_mean_size": 15.2, "mean_absolute_difference_in_changes_between_members_as_percent_of_their_mean_size": 4.0}}}, {"quantity": "the mean of the two charges' relaxation energies, in eV", "methods_and_checks": ["DFT, in supercells of 120 to 224 sites, with the screened hybrid HSE06, r²SCAN with 1/ε∞ of exact exchange (DD-r²SCAN), the middle-range hybrid HISS and plain r²SCAN. Each has its own band edges and its own curves, along the line between the two charges' minima. A small v is a vacancy. These missed their lab check: 20 in HSE06, mostly in GaN, were too large by 0.17 eV on average (53% of their mean), as an offset and not a factor, though changes within a host were good to 28%."], "members": [{"member": "(+1/0)", "note": "It lies on site 1 of N's 2 kinds (3 Si at a mean 1.73 Å in the crystal).", "HSE06": 0.96, "HISS": 1.05, "r²SCAN": 0.96}, {"member": "(-2/-3)", "note": "It lies on site 2 of N's 2 kinds (3 Si at a mean 1.74 Å in the crystal). Its own record has further notes. In C_Si–O_N(-3), C has left its site.", "HSE06": 1.98, "DD-r²SCAN": 2.14, "HISS": 2.17, "r²SCAN": 1.93}]}, {"quantity": "the classical barrier to capturing an electron, in eV, where the level is in the gap and the curves give one under 2.5", "methods_and_checks": ["DFT, in supercells of 120 to 224 sites, with the screened hybrid HSE06, r²SCAN with 1/ε∞ of exact exchange (DD-r²SCAN), the middle-range hybrid HISS and plain r²SCAN. Each has its own band edges and its own curves, along the line between the two charges' minima. A small v is a vacancy. These missed their lab check: half of 16 in HSE06 were 0.12 to 2.3 eV where the measured activation energy is under 0.09, so a high one doesn't show that the real capture is slow."], "members": [{"member": "(+1/0)", "note": "It lies on site 1 of N's 2 kinds (3 Si at a mean 1.73 Å in the crystal)."}, {"member": "(-2/-3)", "note": "It lies on site 2 of N's 2 kinds (3 Si at a mean 1.74 Å in the crystal). Its own record has further notes. In C_Si–O_N(-3), C has left its site."}]}, {"quantity": "the classical barrier to capturing a hole, in eV, where the level is in the gap and the curves give one under 2.5", "methods_and_checks": ["DFT, in supercells of 120 to 224 sites, with the screened hybrid HSE06, r²SCAN with 1/ε∞ of exact exchange (DD-r²SCAN), the middle-range hybrid HISS and plain r²SCAN. Each has its own band edges and its own curves, along the line between the two charges' minima. A small v is a vacancy. These missed their lab check: half of 16 in HSE06 were 0.12 to 2.3 eV where the measured activation energy is under 0.09, so a high one doesn't show that the real capture is slow."], "members": [{"member": "(+1/0)", "note": "It lies on site 1 of N's 2 kinds (3 Si at a mean 1.73 Å in the crystal)."}, {"member": "(-2/-3)", "note": "It lies on site 2 of N's 2 kinds (3 Si at a mean 1.74 Å in the crystal). Its own record has further notes. In C_Si–O_N(-3), C has left its site. HSE06's rests on an extended curve."}]}]}